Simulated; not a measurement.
{"formula": "Sn4SeS3", "space_group": "Pm", "property": "refractive index and optical absorption", "method": {"name": "r²SCAN+rVV10 by independent particles, moved to HSE06's gap, without excitons, local fields, phonons or spin–orbit coupling", "program": "dft", "known_error": "In our tests on 54 crystals with direct gaps over 1.2 eV, it missed the refractive index measured below the gap by 3% on average, while Abbe numbers were about a quarter too high, and absorption near the edge was often only half the measured."}, "notes": ["Local fields would lower the index and the absorption most for light polarised perpendicular to its layers. In our tests on four layered semiconductors, that index less the one within the layers was 0.2 to 0.6 too high, so a large birefringence may be half the real one, and a small one many times too small or of the wrong sign.", "The onsets share the error of HSE06's gap. In our tests on 150 semiconductors to which it gave 1 to 4 eV, HSE06 missed the measured gap by 0.3 eV on average, and was up to about 1 eV too narrow in ionic ones.", "Coordinates of k are in the reciprocal axes of the conventional cell."], "caution": "Some of these results are doubtful; see the notes after them.", "structure": {"cell": {"a": 4.498, "b": 3.996, "c": 11.243, "beta": 90.02}, "sites": [["Sn", "1a", 0, 0, 0], ["Sn", "1a", 0.2268, 0, 0.5114], ["Sn", "1b", 0.4645, 0.5, 0.2675], ["Sn", "1b", 0.7296, 0.5, 0.7713], ["Se", "1a", 0.8785, 0, 0.2418], ["S", "1a", 0.3499, 0, 0.7413], ["S", "1b", 0.3758, 0.5, 0.0357], ["S", "1b", 0.8476, 0.5, 0.543]], "relaxed_in": "r²SCAN+rVV10", "starting_structure": "a calculated one from the Open Quantum Materials Database"}, "values": {"refractive_index_at_long_wavelengths": 3.59, "electronic_permittivity": 12.9, "refractive_index_at_589_nm": 4.79, "refractive_index_at_589_nm_by_polarisation": {"at 3° from a": 4.22, "along b": 4.86, "nearly perpendicular to the ab plane": 5.24}, "birefringence_at_long_wavelengths": 0.19, "birefringence_at_589_nm": 1.021, "abbe_number": null, "onset_of_direct_absorption_at_1_per_μm_eV": 1.52, "onset_above_band_gap_eV": 0.5, "onset_of_direct_absorption_at_10_per_μm_eV": 1.99, "direct_absorption_at_589_nm_per_μm": 15, "efficiency_of_an_ideal_solar_cell_0.5_μm_thick_by_direct_absorption_percent": 18.9}, "ground_state": {"method": "r²SCAN+rVV10", "program": "dft", "energy_above_hull_meV_per_atom": 4, "magnetic_order": "none"}, "notes_on_the_results": {"notes": ["Every transition is moved up by 0.21 eV, which makes the least direct gap 1.44 eV, as in HSE06. The band gap in HSE06 is 1.02 eV, and without phonons nothing is absorbed between the two.", "The transition across r²SCAN+rVV10's least direct gap, at a point near k = (0, 0.31, 0), is allowed: its Kane energy 2|p|²/m is 2.31 eV, as a mean over polarisations.", "Some polarisation reaches 1 per μm at 1.45 eV, and at 1.63 eV all of them do, a spread of 0.18 eV. The first polarisation lies along b and the last along c, 90° apart.", "Up to 8 eV, the mean ε₂, smoothed, has peaks of 19 at 2.8 eV and 17 at 4.3 eV.", "Light of 589 nm lies above the direct gap, so the index there is the real part of a complex one, which we haven't tested and which can change fast with the wavelength. The mean index rises by 0.1338 from 656 to 486 nm, for an Abbe number of 28.4, which doesn't count, since the crystal absorbs at or near those wavelengths.", "Sunlight (AM1.5G) offers 47.0 mA/cm² above the band gap of 1.02 eV, of which a film 500 nm thick on a mirror, with no reflection at its front, absorbs 28.6 by direct transitions. With only the radiative loss of a perfect absorber with that gap, a film's efficiency would be 18.9%. With so indirect a gap a real film also absorbs with a phonon's help, as silicon does, and could be far more efficient.", "The remaining notes are on the crystal's structure and ground state.", "At its size, the gap in r²SCAN+rVV10 is typically 20 to 40% too narrow, by our tests, and can be under half the real one."]}, "run_times": {"this_property": ["HSE06 single point with band energies (8 atoms, 72 k-points, bands at 8 k-points): 38 s on 16 vCPUs (AMD EPYC).", "r²SCAN+rVV10 single point with independent-particle optics, 2 runs (8 atoms, 168 k-points): 48 s (1 k-point for the optics, 13 empty bands) and 16 min (38 empty bands) on 4 vCPUs (AMD EPYC).", "Together these used 78 vCPU-minutes."]}}